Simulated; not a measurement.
{"formula": "SrMnCr2O8", "space_group": "P-3m1", "property": "magnetic ground state among collinear orders", "method": {"name": "r²SCAN+U (U = 1.7 eV on Mn and 1 eV on Cr)", "program": "dft", "known_error": "On oxides and halides with a U in our tests, it told rightly whether a magnet has a net moment or is an antiferromagnet in 158 of 184, missed measured ordered moments by 0.3 μB on average, and gave an order to 10 of 11 that really have none. Its competing phases and elements may have used one too. Put on one zero, their energies agreed within 0.13 meV per atom in nine of ten, but about one magnetic run in fifty ended in another state."}, "notes": ["The moments are spins alone, and a site's is that within a sphere whose radius is about 0.4 of its atom's shortest bond.", "In our tests on oxides of divalent Mn or Ni, the gap in r²SCAN with a U was mostly too narrow, by up to 1.8 eV."], "caution": "Some of these results are doubtful; see the notes after them.", "structure": {"cell": {"a": 5.464, "c": 6.912}, "sites": [["Sr", "1a", 0, 0, 0], ["Mn", "1b", 0, 0, 0.5], ["Cr", "2d", "1/3", "2/3", 0.2259], ["O", "2d", "1/3", "2/3", 0.992], ["O", "6i", 0.1677, 0.8323, 0.3005]], "relaxed_in": "r²SCAN+U (U = 1.7 eV on Mn and 1 eV on Cr)", "starting_structure": "a calculated one from the Alexandria database"}, "values": {"magnetic_order": "ferromagnetic", "kind_of_order_is_decided_in_this_method": false, "net_moment_μB_per_formula_unit": 5.0, "magnetisation_T": 0.33, "site_moments_μB": {"Mn": 4.09, "Cr": 0.15}, "list_of_orders": [{"order": "spins opposed in none of the Mn–Mn pairs at 5.46 Å and all at 6.91 Å", "energy_meV_per_magnetic_atom": 0.0}, {"order": "parallel spins", "energy_meV_per_magnetic_atom": 0}, {"order": "spins opposed in 1/3 of the Mn–Mn pairs at 5.46 Å and all at 6.91 Å", "energy_meV_per_magnetic_atom": 1.8}, {"order": "spins opposed in 2/3 of the Mn–Mn pairs at 5.46 Å and none at 6.91 Å", "energy_meV_per_magnetic_atom": 3.7}]}, "ground_state": {"method": "r²SCAN+U", "program": "dft", "energy_above_hull_meV_per_atom": 65}, "notes_on_the_results": {"notes": ["By their coarse meshes of k-points, the list's energies can be several meV off.", "The magnetic order is undecided, since the lowest states are too close to rank with confidence. One of them has opposed spins and no net moment, and the values are for another. The pairs that O bridges at over 140° are Cr–O–Mn at 3.68 Å (157°).", "This is the lowest state found from five collinear starts. The list's distances and energies, per Mn, are from rougher runs with fewer k-points, on the structure relaxed from parallel spins. With the full k-points, and relaxed only where that promised a gain, the best other state lies within 0.1 meV per Mn of it. The gap depends on the order: in r²SCAN+U and on the same k-points, another state, with opposed spins and no net moment, has a gap that is 0.08 eV wider. The list leaves out further states, from +3.8 up."]}}